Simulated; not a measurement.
{"formula": "Ti8ON4", "space_group": "P-4m2", "property": "electron–phonon coupling and superconductivity", "method": {"name": "Harmonic phonons and their coupling to the electrons by linear response in r²SCAN, without spin–orbit coupling, and then the isotropic Eliashberg equations, with an assumed μ* of 0.13, the conventional value (arXiv:cond-mat/9604124), which we take at the phonons' root mean square energy", "program": "dft", "known_error": "In our tests on 39 superconductors it gave 0.3 to 5.5 times the measured transition temperature, and typically 1.3 times, on 20 its λ was typically 1.5 times the value inferred from experiment, and a few metals that hardly superconduct, or don't, got transitions of up to 12 K."}, "notes": ["The mesh of phonons stands for a supercell 12 Å wide. The electrons' smearing of 0.4 eV, with which the phonons were calculated, can hide a weak charge-density wave. For the sums over the Fermi surface, the phonons and their coupling were interpolated onto a much denser mesh.", "Our own script gets the gap at 0 K, which is Δ and not 2Δ, from the isotropic transition by Mitrović's fit, the coherence length from that gap, and the penetration depth from λ and the plasma energy, as means over directions for a crystal without defects."], "structure": {"cell": {"a": 4.19, "c": 8.52}, "sites": [["Ti", "2e", 0, 0, 0.2495], ["Ti", "2f", 0.5, 0.5, 0.2566], ["Ti", "2g", 0, 0.5, 0.0122], ["Ti", "2g", 0, 0.5, 0.484], ["O", "1a", 0, 0, 0], ["N", "1c", 0.5, 0.5, 0.5], ["N", "1d", 0, 0, 0.5], ["N", "2g", 0, 0.5, 0.2497]], "relaxed_in": "r²SCAN", "starting_structure": "a calculated one, made by putting other elements into a structure from the Materials Project or the Crystallography Open Database and relaxing it with the learned potential PET-OMat"}, "values": {"electron_phonon_coupling_lambda": 0.68, "lambda_by_the_element_that_moves": {"Ti": 0.56, "O": 0.03, "N": 0.09}, "three_lowest_branches_share_of_lambda_percent": 35, "most_strongly_coupled_share_of_the_zone_that_gives_half_of_lambda_percent": 42, "superconducting_temperature_K": 5.8, "superconducting_temperature_at_other_mu_star_K": {"0.10": 8.1, "0.16": 4.0}, "superconducting_temperature_anisotropic_K": 6.1, "superconducting_temperature_by_mcmillans_formula_K": 6.7, "superconducting_temperature_by_allen_and_dynes_formula_K": 7.0, "superconducting_gap_meV": 0.91, "gap_spread_percent": 51, "london_penetration_depth_nm": 88, "coherence_length_nm": 34, "sommerfeld_coefficient_with_phonon_enhancement_mJ_per_K2_per_mol_of_formula_units": 31, "states_of_both_spins_at_fermi_level_per_eV_per_atom": 0.6, "plasma_energy_eV": 2.9, "root_mean_square_fermi_speed_1e6_m_per_s": 0.25, "coupling_weighted_logarithmic_mean_phonon_energy_meV": 24, "coupling_weighted_root_mean_square_phonon_energy_meV": 34, "lambda_times_mean_square_phonon_energy_meV2": 810, "phonon_energy_below_which_half_of_lambda_lies_meV": 25, "highest_phonon_energy_meV": 82}, "ground_state": {"method": "r²SCAN", "program": "dft", "energy_above_hull_meV_per_atom": 53, "magnetic_order": "none"}, "notes_on_the_results": {"notes": ["The anisotropic transition temperature is from equations that let the gap vary over the Fermi surface, and follow the density of states away from the Fermi level. At a quarter of that temperature, the middle 90% of the states at the Fermi level have gaps of 0.69 to 1.17 meV, a spread of 51% of their mean.", "With an eighth of the points on the mesh for the Fermi surface, λ comes out within 1%, and the transition within 0.1 K. The full mesh's density of states is within 3% of the converged one. The phonons' own mesh wasn't refined. At q = (0, 0, 0.5), q = (0.5, 0, 0.5) and q = (0.5, 0.5, 0.5) in the reciprocal axes of the cell that is given, where a distortion would double the primitive cell, the phonons are merely interpolated, so an instability there could be missed."]}, "run_times": {"this_property": ["r²SCAN single point, 2 runs (13 atoms): 7 s (64 k-points) and 21 s (576 k-points) on 4 vCPUs.", "r²SCAN relaxation (13 atoms, 294 k-points, 2 steps): 10 s on 16 vCPUs (Intel Xeon).", "r²SCAN DFPT electron–phonon coupling with its ground state, Boltzmann resistivity and Eliashberg equations (13 atoms, 216 k-points, 8-point q-mesh, 4,096-point fine k- and q-mesh): 20 min on 60 vCPUs (AMD EPYC).", "Together these used 20 vCPU-hours."]}}